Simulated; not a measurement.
{"formula": "Ti2RuAl3", "space_group": "P6_3/mmc", "property": "electric field gradients and quadrupole couplings", "method": {"name": "r²SCAN", "program": "dft", "known_error": "In our tests on 74 crystals, none a known magnet or with a U, 83 quadrupole couplings lay typically 10% from the measured ones, but small ones can be far off, and in four salts with nearly degenerate d orbitals Fe's Mössbauer splittings were mostly 1.6 to 3 times too large."}, "notes": ["The gradients are for atoms at rest. Vzz is the tensor's principal value of largest size. A coupling is the size of eQVzz/h, for the isotope's tabulated quadrupole moment Q (Stone, IAEA, INDC(NDS)-0833, 2021).", "The gradients are those of the magnetic state, whose order, uneven filling of the orbitals or slight distortion can give a site a gradient or an asymmetry that the structure's symmetry forbids. Where it makes a site's atoms differ, the largest is given. An NQR line leaves out the hyperfine field of that order, which would split it."], "caution": "Some of these results are doubtful; see the notes after them.", "structure": {"cell": {"a": 5.111, "c": 8.18}, "sites": [["Ti", "4f", "1/3", "2/3", 0.0561], ["Ru", "2a", 0, 0, 0], ["Al", "6h", 0.8323, 0.6646, 0.25]], "relaxed_in": "r²SCAN", "starting_structure": "a calculated one from the Alexandria database"}, "values": {"sites": {"Ti": {"Vzz_1e21_V_per_m2": 1.2, "asymmetry": 0.0, "isotope": "49Ti", "quadrupole_coupling_size_MHz": 7.19, "highest_NQR_line_MHz": 1.54}, "Ru": {"Vzz_1e21_V_per_m2": 2.0, "asymmetry": 0.0, "isotope": "101Ru", "quadrupole_coupling_size_MHz": 22.2, "highest_NQR_line_MHz": 6.67}, "Al": {"Vzz_1e21_V_per_m2": -1.75, "asymmetry": 0.86, "Vzz_axis": "along c", "isotope": "27Al", "quadrupole_coupling_size_MHz": 6.21, "highest_NQR_line_MHz": 1.68}}}, "ground_state": {"method": "r²SCAN", "program": "dft", "energy_above_hull_meV_per_atom": 64, "magnetic_order": "ferromagnetic"}, "notes_on_the_results": {"notes": ["By Löwdin's projections, Al's p orbital along the axis of Vzz holds 0.96 electrons, and the two across it 0.78 each on average. These counts move charge from anions to cations, so they compare only between sites with like neighbours, and to about 0.03 electron. In our tests an imbalance of under 0.2 electron followed the gradient poorly.", "At Ti and Ru, a coarser mesh of k-points may change the gradient by up to a quarter, or by 0.04 × 10²¹ V/m² where it is small.", "Where the asymmetry is near 1, Vzz's sign and axis say little.", "The remaining notes are on the crystal's structure and ground state.", "DFT often gives a metal weak moments that the real one lacks, so this one's may not be real."]}, "run_times": {"this_property": ["r²SCAN single point with electric field gradients, 2 runs (12 atoms, spin-polarised): 12 s (600 k-points) and 28 s (1,352 k-points) on 16 vCPUs (AMD EPYC).", "r²SCAN single point (12 atoms, 600 k-points, spin-polarised): 18 s on 16 vCPUs (AMD EPYC).", "Together these used 15 vCPU-minutes."]}}